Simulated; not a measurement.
{"material": "amorphous SiO₂/largely crystalline HfO₂ with an oxide layer of 75% Dy and 25% Na", "family": "dipole layers between amorphous silica and largely crystalline hafnia", "design": {"dopant": "Na", "codopant": "Dy", "share": 75}, "added_cations_1e14_per_cm2": {"Dy": 5.44, "Na": 1.81}, "method": "Learned potentials made this structure. NEP89 quenched the two films, and PET-MAD relaxed them, and then, with every mass set to 25 u, melted the middle of the stack at 5000 K, held it at 3200 K for 4.5 ps, cooled it to 1400 K in 9 ps and then to 100 K, and relaxed it. r²SCAN in our DFT code at 500 eV (PAW, Γ point, dipole correction) then relaxed it for up to 12 steps, towards 0.12 eV/Å. Atoms tagged 0 stayed where the potentials put them, and those tagged 2 moved as one body. The undoped stacks' and crystalline oxides' values were calculated beforehand in our DFT code, with the same PAW files. A threshold shift is the vacuum step of a blank, which is the same stack with a layer of HfO₂, less this stack's. The learned potential is poor for open 4f shells, so it melted Y in place of Dy, and only the DFT relaxation tells the two apart. There Dy is trivalent, with its 4f electrons held in the core, so their levels are left out of the gap.", "check_against_measurements": "This method missed its check: for six elements, differences between mean shifts were 0.32 V off, where 0.25 was allowed and predicting no change gives 0.44. That supports a large change's direction, and not its size. The other quantities are unchecked. Measured with Dy alone, in other stacks: about −0.25 V from a 1 nm cap, of which an unknown share reached the interface (Van Elshocht et al., Journal of Vacuum Science and Technology B 27, 209, 2009). No measured shift was compared for Na.", "limits": "There is no silicon channel, gate metal or fixed charge, and the layer was put at the interface by hand. The potentials have no explicit long-range electrostatics. PET-MAD's energies favour large dipoles more than r²SCAN's do, so it probably exaggerates differences between layers. The slab's free faces can set its gap. The melt's height is fixed by an assumed volume for each oxide, which the added thickness mostly repeats.", "note": "This is one small glass. Its step scatters from glass to glass by 0.6 to 1.2 V, depending on the layer, so only the mean of many is a prediction. A state's shares are as our DFT code divides it among the atoms, and another division would give other shares.", "caution": "Some of these results are doubtful; see the notes after them.", "zero_of_the_shifts": "The blank only adds HfO₂ to HfO₂, which should shift nothing, yet its vacuum step lies 0.26 ± 0.05 V from that of the stack with no layer, for an unknown cause. So the zero of these shifts is unsure by about that much, and those from the blank were mostly more negative than the measured ones.", "threshold_shift_of_all_cells_V": {"mean": -0.84, "standard_error": 0.089, "cells": 127, "mean_from_the_stack_with_no_layer": -0.579}, "r2SCAN": {"vacuum_step_hafnia_less_silica_eV": -1.212, "slab_gap_eV": 4.553, "highest_filled_state_shares": {"O": 0.95, "Si": 0.0, "Hf": 0.04, "Dy": 0.0, "Na": 0.0}, "lowest_empty_state_shares": {"O": 0.4, "Si": 0.0, "Hf": 0.6, "Dy": 0.0, "Na": 0.0}, "threshold_shift_V": 0.041, "largest_force_left_eV_per_angstrom": 0.079, "dopants": {"Dy": {"effective_coordination_number": 5.73, "oxygen_bond_angstrom": 2.285, "share_of_its_oxygens_on_Si": 0.32, "share_of_its_oxygens_on_Hf": 0.75}, "Na": {"effective_coordination_number": 4.06, "oxygen_bond_angstrom": 2.363, "share_of_its_oxygens_on_Si": 0.38, "share_of_its_oxygens_on_Hf": 0.62}}, "Si_O_Si_bridges": 42, "oxygens_on_one_Si": 12, "O_O_bonds": 0}, "structure_from_the_learned_potentials": {"cell_angstrom": [10.5, 10.5, 29.0], "elements": "O O O O O Si Si O O O O O O O Si O O Si O O O Si Si Si Si O O Si O O O Si O Si O O O O O O O Si O O O Si O Si O O Si Si O O Si O Si O O Si Si O O O Si O Si O O Si O Si Hf Hf Hf Hf Hf O O O O Hf O O Hf O Hf Hf Hf O O O O Hf O Hf O O O O O O O O O O O O O O O Hf Hf O Hf O Hf O O O Hf O Hf O O O O Hf O Hf O Hf Hf Hf O O O O O O O O O Hf O Dy O O Dy Dy O Na O O Na Dy Dy Dy O O O O", "tags": "111011110011111000011110100010110000011011011000010000010010110001100001212121212122212122111222111222212211211212212212111122111111212212212211111111111111111111", "positions_angstrom": [[6.317, 8.372, 16.305], [2.509, 7.639, 10.525], [2.362, 4.963, 10.143], [6.349, 4.383, 5.866], [6.973, 8.878, 9.52], [5.386, 7.997, 15.001], [3.038, 6.189, 11.057], [4.707, 6.143, 11.07], [3.03, 7.819, 6.219], [0.044, 4.913, 8.597], [10.416, 0.056, 10.306], [2.689, 6.055, 12.603], [8.586, 9.542, 11.894], [7.085, 4.881, 11.329], [5.337, 0.116, 13.685], [4.617, 9.996, 6.387], [5.6, 1.878, 5.873], [1.66, 4.864, 8.653], [2.139, 3.711, 7.621], [1.601, 1.463, 14.707], [7.246, 7.322, 11.497], [7.647, 3.382, 10.95], [2.505, 8.95, 9.578], [7.954, 4.515, 6.131], [6.287, 6.163, 10.769], [3.749, 8.804, 8.568], [10.024, 2.492, 7.552], [2.183, 3.877, 6.0], [6.482, 2.721, 10.072], [4.959, 3.397, 7.946], [5.83, 9.067, 13.807], [2.316, 2.652, 13.828], [3.728, 3.622, 5.57], [8.817, 10.15, 6.267], [9.662, 0.844, 5.535], [1.021, 2.878, 5.405], [1.15, 9.013, 8.565], [7.846, 2.78, 12.404], [6.439, 6.307, 9.187], [2.187, 6.271, 8.058], [1.321, 3.964, 13.872], [3.533, 1.017, 11.292], [5.723, 0.973, 8.345], [9.425, 8.286, 9.853], [2.764, 10.269, 10.547], [6.803, 7.678, 8.417], [1.872, 5.429, 5.591], [10.202, 9.527, 9.049], [5.679, 7.827, 7.248], [6.47, 1.157, 14.258], [5.149, 3.364, 6.318], [10.038, 2.383, 5.924], [9.385, 9.998, 7.768], [8.171, 4.303, 7.746], [5.798, 0.552, 6.763], [4.016, 2.015, 10.11], [9.48, 3.697, 8.494], [8.848, 3.365, 5.384], [2.652, 1.882, 12.386], [4.233, 8.568, 7.053], [8.061, 8.537, 10.729], [8.993, 3.344, 10.008], [7.244, 10.468, 6.383], [8.555, 5.945, 5.614], [9.135, 7.288, 6.333], [4.79, 0.396, 12.161], [5.272, 2.308, 9.122], [8.223, 7.359, 7.692], [0.26, 7.228, 6.511], [1.817, 6.752, 6.546], [8.934, 8.699, 5.532], [10.156, 10.217, 11.916], [0.844, 1.276, 23.179], [2.505, 6.472, 17.893], [3.439, 3.027, 22.094], [9.892, 8.341, 19.429], [8.687, 6.526, 22.071], [1.26, 5.255, 18.764], [2.322, 4.775, 21.799], [0.777, 3.265, 16.726], [7.567, 4.777, 21.787], [0.126, 4.558, 15.398], [4.81, 3.031, 23.568], [7.252, 10.021, 23.605], [6.104, 1.275, 23.191], [6.474, 1.356, 17.504], [3.44, 6.528, 22.092], [7.69, 2.975, 18.03], [8.685, 10.026, 22.07], [1.996, 3.024, 23.616], [3.754, 3.056, 19.992], [1.272, 9.83, 16.277], [9.039, 0.244, 15.446], [6.104, 4.776, 23.188], [10.054, 3.026, 23.546], [0.848, 4.774, 23.181], [1.735, 5.963, 16.009], [6.572, 3.955, 16.629], [9.211, 6.506, 19.997], [4.849, 1.283, 21.609], [4.849, 8.277, 21.608], [7.253, 6.527, 23.602], [1.995, 6.527, 23.608], [3.629, 10.111, 19.829], [7.568, 8.276, 21.784], [10.096, 1.28, 21.59], [3.896, 1.542, 17.712], [8.777, 2.954, 19.92], [10.097, 8.28, 21.591], [6.173, 3.132, 19.361], [4.138, 0.396, 14.736], [6.106, 8.274, 23.186], [0.163, 1.287, 16.218], [7.252, 3.028, 23.604], [0.848, 8.278, 23.179], [3.643, 6.498, 19.93], [3.437, 10.03, 22.091], [4.808, 10.03, 23.563], [8.786, 8.14, 17.734], [1.994, 10.027, 23.612], [2.159, 9.766, 18.268], [6.068, 6.502, 18.871], [5.082, 1.225, 19.281], [6.084, 9.847, 19.065], [10.055, 6.528, 23.546], [4.808, 6.528, 23.568], [9.42, 2.865, 15.079], [5.0, 8.208, 19.42], [1.243, 1.124, 18.02], [10.045, 4.644, 19.524], [3.671, 3.308, 14.533], [4.967, 4.812, 19.478], [8.685, 3.027, 22.071], [10.258, 1.223, 19.534], [2.321, 1.279, 21.796], [10.096, 4.775, 21.593], [8.827, 10.056, 19.88], [2.323, 8.28, 21.798], [4.847, 4.781, 21.608], [9.158, 1.438, 17.783], [10.052, 10.032, 23.545], [7.568, 1.276, 21.793], [1.089, 7.941, 18.277], [8.492, 1.593, 13.896], [8.83, 4.696, 17.89], [5.123, 2.244, 15.936], [3.823, 4.842, 17.797], [9.927, 1.096, 12.7], [2.305, 3.122, 18.33], [7.644, 9.96, 17.307], [0.761, 2.956, 19.806], [10.403, 7.879, 16.111], [9.147, 5.929, 15.337], [0.817, 9.916, 19.733], [7.696, 5.89, 13.459], [2.254, 9.75, 14.362], [7.438, 6.192, 16.829], [3.418, 5.678, 14.493], [0.778, 9.405, 12.742], [5.736, 6.403, 14.758], [3.73, 7.988, 14.961], [3.649, 8.26, 17.922]]}, "structure_after_r2SCAN": {"cell_angstrom": [10.5, 10.5, 29.0], "elements": "O O O O O Si Si O O O O O O O Si O O Si O O O Si Si Si Si O O Si O O O Si O Si O O O O O O O Si O O O Si O Si O O Si Si O O Si O Si O O Si Si O O O Si O Si O O Si O Si Hf Hf Hf Hf Hf O O O O Hf O O Hf O Hf Hf Hf O O O O Hf O Hf O O O O O O O O O O O O O O O Hf Hf O Hf O Hf O O O Hf O Hf O O O O Hf O Hf O Hf Hf Hf O O O O O O O O O Hf O Dy O O Dy Dy O Na O O Na Dy Dy Dy O O O O", "tags": "111011110011111000011110100010110000011011011000010000010010110001100001212121212122212122111222111222212211211212212212111122111111212212212211111111111111111111", "positions_angstrom": [[5.93, 8.165, 16.113], [2.525, 7.564, 10.502], [2.396, 4.894, 10.103], [6.349, 4.383, 5.866], [6.942, 8.901, 9.482], [5.09, 7.755, 14.785], [3.028, 6.108, 11.039], [4.696, 6.083, 11.102], [3.03, 7.819, 6.219], [0.044, 4.913, 8.597], [10.341, 0.133, 10.224], [2.56, 5.89, 12.534], [8.41, 9.701, 11.804], [7.116, 4.886, 11.243], [5.108, -0.146, 13.459], [4.617, 9.996, 6.387], [5.6, 1.878, 5.873], [1.66, 4.864, 8.653], [2.139, 3.711, 7.621], [1.365, 1.172, 14.512], [7.204, 7.339, 11.463], [7.592, 3.356, 10.886], [2.485, 8.871, 9.552], [7.954, 4.515, 6.131], [6.265, 6.159, 10.747], [3.749, 8.804, 8.568], [10.024, 2.492, 7.552], [2.183, 3.877, 6.0], [6.376, 2.748, 10.056], [4.959, 3.397, 7.946], [5.548, 8.788, 13.556], [1.974, 2.413, 13.63], [3.728, 3.622, 5.57], [8.817, 10.15, 6.267], [9.662, 0.844, 5.535], [1.021, 2.878, 5.405], [1.15, 9.013, 8.565], [7.682, 2.691, 12.316], [6.391, 6.319, 9.169], [2.187, 6.271, 8.058], [0.915, 3.656, 13.604], [3.405, 0.939, 11.158], [5.723, 0.973, 8.345], [9.402, 8.321, 9.898], [2.62, 10.195, 10.482], [6.803, 7.678, 8.417], [1.872, 5.429, 5.591], [10.202, 9.527, 9.049], [5.679, 7.827, 7.248], [6.204, 0.887, 14.07], [5.149, 3.364, 6.318], [10.038, 2.383, 5.924], [9.385, 9.998, 7.768], [8.171, 4.303, 7.746], [5.798, 0.552, 6.763], [3.901, 1.958, 10.002], [9.48, 3.697, 8.494], [8.848, 3.365, 5.384], [2.447, 1.738, 12.2], [4.233, 8.568, 7.053], [7.995, 8.573, 10.71], [8.956, 3.294, 9.981], [7.244, 10.468, 6.383], [8.555, 5.945, 5.614], [9.135, 7.288, 6.333], [4.684, 0.279, 11.944], [5.202, 2.289, 9.102], [8.223, 7.359, 7.692], [0.26, 7.228, 6.511], [1.817, 6.752, 6.546], [8.934, 8.699, 5.532], [10.051, 10.253, 11.804], [0.321, 0.886, 22.806], [2.042, 6.112, 17.608], [2.915, 2.636, 21.721], [9.436, 7.936, 19.07], [8.164, 6.136, 21.698], [0.809, 4.881, 18.457], [1.799, 4.384, 21.426], [0.394, 2.951, 16.421], [7.044, 4.386, 21.413], [-0.256, 4.263, 15.127], [4.286, 2.64, 23.195], [6.728, 9.63, 23.231], [5.58, 0.884, 22.817], [6.037, 1.004, 17.247], [2.916, 6.137, 21.718], [7.255, 2.63, 17.677], [8.162, 9.635, 21.697], [1.472, 2.633, 23.242], [3.306, 2.672, 19.646], [0.918, 9.483, 15.977], [8.77, -0.122, 15.104], [5.581, 4.385, 22.815], [9.53, 2.635, 23.173], [0.325, 4.383, 22.808], [1.355, 5.653, 15.71], [6.127, 3.622, 16.317], [8.711, 6.114, 19.63], [4.325, 0.892, 21.236], [4.326, 7.886, 21.234], [6.729, 6.136, 23.229], [1.471, 6.136, 23.235], [3.144, 9.735, 19.49], [7.045, 7.885, 21.41], [9.573, 0.889, 21.216], [3.459, 1.194, 17.385], [8.3, 2.578, 19.558], [9.573, 7.89, 21.218], [5.722, 2.811, 19.017], [3.863, 0.113, 14.454], [5.582, 7.883, 22.813], [-0.188, 0.961, 15.902], [6.729, 2.637, 23.231], [0.324, 7.887, 22.806], [3.162, 6.124, 19.568], [2.914, 9.639, 21.718], [4.285, 9.639, 23.19], [8.361, 7.734, 17.382], [1.47, 9.636, 23.239], [1.698, 9.391, 17.963], [5.61, 6.147, 18.549], [4.62, 0.892, 18.958], [5.612, 9.496, 18.795], [9.532, 6.137, 23.172], [4.285, 6.137, 23.194], [9.006, 2.553, 14.903], [4.534, 7.854, 19.072], [0.822, 0.764, 17.719], [9.586, 4.267, 19.17], [3.299, 3.087, 14.364], [4.519, 4.458, 19.116], [8.162, 2.636, 21.698], [9.805, 0.86, 19.178], [1.797, 0.888, 21.423], [9.573, 4.384, 21.22], [8.326, 9.662, 19.437], [1.8, 7.889, 21.425], [4.323, 4.39, 21.235], [8.733, 1.091, 17.428], [9.529, 9.641, 23.172], [7.044, 0.885, 21.42], [0.631, 7.569, 17.954], [8.212, 1.296, 13.653], [8.415, 4.328, 17.526], [4.722, 1.926, 15.67], [3.381, 4.48, 17.428], [9.877, 1.108, 12.618], [1.868, 2.762, 18.002], [7.261, 9.647, 17.168], [0.296, 2.584, 19.471], [9.934, 7.651, 15.68], [8.791, 5.649, 15.087], [0.326, 9.545, 19.403], [7.436, 5.638, 13.344], [2.012, 9.441, 14.15], [7.059, 5.902, 16.552], [3.191, 5.394, 14.422], [0.558, 9.254, 12.538], [5.488, 6.162, 14.6], [3.453, 7.719, 14.746], [3.19, 7.894, 17.586]]}, "notes_on_the_results": {"known_limit": "Where our DFT code holds a lanthanide's 4f shell in the core, it uses pslibrary's PAW files with an added f projector. That projector was set by agreement with VASP, so a repeat in VASP isn't wholly independent. "}, "run_times": ["melt and quench of 2 cells with the learned potential PET-MAD, 64 runs (162 atoms): 2,286 to 7,151 s each on 4 vCPUs (AMD EPYC, Intel Xeon).", "r²SCAN relaxation in our DFT code, 127 runs (162 atoms): 120 to 1,140 s each on 16 vCPUs (AMD EPYC, Intel Xeon).", "HSE06 single point in our DFT code, 4 runs (162 atoms): 818 to 1,476 s each on 16 vCPUs (Intel Xeon)."]}